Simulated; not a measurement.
{"formula": "CuNpO2(TeO3)2", "space_group": "P-1", "property": "Bader charges", "method": {"name": "r²SCAN+U+rVV10 (U = 3 eV on Cu), with Bader's analysis of the density", "program": "our DFT code", "known_error": "In our tests on over 100 crystals, our DFT code's and VASP's mean charges of an element differed by 0.01 e in the median, and by about 0.3 e at most, in perchlorates, where our DFT code's match a calculation with all the electrons."}, "notes": ["Sites are numbered by element in the order of the structure's list, and are given only where an element's atoms differ by 0.05 e or more.", "A Bader charge is not an oxidation state: in a salt it's usually smaller, and in an alloy it also counts how the atoms share the space.", "Our own script averages the atoms' charges, and gives any maximum of the density on a bond between two like atoms of a non-metal or metalloid to those atoms.", "The values leave out spin–orbit coupling.", "The remaining notes are on the crystal's structure and ground state.", "A partly filled 5f shell has several states in r²SCAN, and a calculation can end in one that is up to 0.1 eV per atom above the lowest, with another gap and another ranking of the magnetic orders.", "The ground state's moments on neptunium are the spins alone, without the orbital moments that spin–orbit coupling brings. The real moments on neptunium, and their order, may be quite different, or they may vanish.", "r²SCAN puts the filled 5f levels of neptunium too high and the empty ones too low, so the real gap may be much wider than r²SCAN's, as it was by 1.5 to 2 eV in our tests of three dioxides.", "With spin–orbit coupling a gap in r²SCAN+U+rVV10 is usually too narrow, so it needn't be nearer the real one than the gap without.", "r²SCAN+U+rVV10 can choose the wrong magnetic order, or give one to a crystal that really has none."], "structure": {"cell": {"a": 4.918, "b": 5.262, "c": 7.065, "alpha": 79.18, "beta": 82.58, "gamma": 83.36}, "sites": [["Cu", "1a", 0, 0, 0], ["Np", "1b", 0, 0, 0.5], ["Te", "2i", 0.4841, 0.5329, 0.2406], ["O", "2i", 0.1357, 0.064, 0.7229], ["O", "2i", 0.2075, 0.3032, 0.302], ["O", "2i", 0.315, 0.7494, 0.0368], ["O", "2i", 0.3448, 0.7249, 0.4447]], "relaxed_in": "r²SCAN+U+rVV10 (U = 3 eV on Cu)", "starting_structure": "a calculated one from the Alexandria database"}, "values": {"mean_charges_e": {"Cu": 1.27, "Np": 2.89, "Te": 2.44, "O": -1.13}, "charges_of_unlike_sites_e": {"O1": -0.97, "O2": -1.18, "O3": -1.2, "O4": -1.18}, "mean_basin_volumes_Å3": {"Cu": 12.3, "Np": 14.2, "Te": 17.3, "O": 14.5}}, "ground_state": {"method": "r²SCAN+U+rVV10", "program": "our DFT code", "energy_above_hull_meV_per_atom": 50, "magnetic_order": "antiferromagnetic"}, "run_times": {"this_property": ["Our DFT code, r²SCAN+U+rVV10 single point with Bader charges (24 atoms, 120 k-points, spin-polarised): 2.2 min on 16 vCPUs (Intel Xeon)."]}}